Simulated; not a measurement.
{"series": "The Ni–P system: Hall coefficients", "what_changes": "the structure, and the share of P where the formulas differ", "about": "These values are gathered from the members' own records, and the series may have further members that aren't given here. A pair of members is compared in the methods that have both. The methods disagree on it if two put it in opposite orders, each by more than any stated margin, and it's otherwise too close to tell if one is within that margin. Signs are counted likewise. A percentage is null where the mean size is within the margin. Agreement between methods doesn't show that they're right.", "quantities": [{"quantity": "the mean weak-field Hall coefficient at 295 K, for equal mean free paths, in 1e-10 m³/C", "methods_and_checks": ["Plane-wave PAW DFT, on perfect crystals at zero pressure, some of which may really be disordered, or stable only at another pressure or temperature. The main method is r²SCAN. Every method takes the main one's 0 K lattice. The transport is semiclassical, and the scattering isn't calculated: all states are assumed to have equal paths. The mean is a third of the Hall tensor's trace, and is negative for electrons. Our Hall coefficients missed their lab check, which was fixed beforehand for equal paths. In 15 nonmagnetic compounds at room temperature, two of them silicides and none an aluminide, the main method's differed from the measured ones by a median 59%, with one sign wrong, and 5 of 14 elements' signs were wrong too. For equal times the compounds' differed by 57%, with no sign wrong. With the phonons' own scattering they differed by 39%, with no sign wrong, in the 14 that gave a value. Most of the measurements are of films or were read off figures, and three doubtful ones were left out. Other studies of three of our worst misses, which we looked for only afterwards, differ from those used by up to tenfold and lie nearer to ours, so these figures may overstate our errors up to twofold."], "members": [{"member": "Ni3P (I-4)", "note": "In HSE06 the program warned of a possible lower state, with a gap or unpaired spins, though true metals can get that warning too. None was searched for. In r²SCAN its bands' parts of the mean Hall coefficient for equal paths nearly cancel, so unequal scattering could change even its sign. In r²SCAN its ρλ differs 2.4-fold between directions, so a polycrystal's Hall coefficient can lie far from this mean.", "r²SCAN": 1.24, "PBEsol": 1.31, "LAK": 1.09, "HSE06": 0.244}, {"member": "Ni12P5 (I4/m)", "note": "In HSE06 the program warned of a possible lower state, with a gap or unpaired spins, though true metals can get that warning too. None was searched for. In r²SCAN its bands' parts of the mean Hall coefficient for equal paths nearly cancel, so unequal scattering could change even its sign. In r²SCAN, PBEsol and LAK the Hall tensor's terms change sharply with energy, which our row of energies may not resolve, so at 295 K it may be 10% off or more.", "r²SCAN": 0.263, "PBEsol": 0.033, "LAK": 0.42, "HSE06": 0.313}, {"member": "Ni2P (P-62m)", "note": "In HSE06 the program warned of a possible lower state, with a gap or unpaired spins, though true metals can get that warning too. None was searched for. For a field along at least one axis, the Hall coefficient's sign depends on the scattering.", "r²SCAN": 1.7, "PBEsol": 1.51, "LAK": 1.93, "HSE06": 1.59}, {"member": "NiP (Pbca)", "note": "The mean Hall coefficient's sign depends on the scattering: r²SCAN's for equal paths is the opposite of that for equal times, and so may be wrong. In r²SCAN its bands' parts of the mean Hall coefficient for equal paths nearly cancel, so unequal scattering could change even its sign.", "r²SCAN": 0.46, "PBEsol": 0.25, "LAK": 0.135, "HSE06": -1.91}, {"member": "NiP2 (Pa-3)", "note": "In r²SCAN its Fermi surface is small, so a slight shift of its bands or slight doping could change these values greatly. It has a gap, or nearly one, in LAK and HSE06, so it may be no metal. A hybrid's coarse mesh can open a false gap. There's no value in LAK and HSE06.", "r²SCAN": 236.0, "PBEsol": 65.9}, {"member": "NiP3 (Im-3)", "note": "In HSE06 the program warned of a possible lower state, with a gap or unpaired spins, though true metals can get that warning too. None was searched for. In r²SCAN its bands' parts of the mean Hall coefficient for equal paths nearly cancel, so unequal scattering could change even its sign.", "r²SCAN": 1.83, "PBEsol": 0.851, "LAK": 3.0, "HSE06": 4.16}], "agreement": {"margin": 0.05, "all methods": {"on_each_member's_sign": {"agree": 4, "disagree": 1, "too_close_to_tell": 1}, "on_each_pair's_order": {"agree": 11, "disagree": 4}}, "PBEsol against r²SCAN": {"on_each_member's_sign": {"agree": 5, "disagree": 0, "too_close_to_tell": 1}, "on_each_pair's_order": {"agree": 13, "disagree": 2}, "mean_difference": -28.6, "mean_absolute_difference_as_percent_of_the_mean_size": 71.1, "mean_absolute_difference_in_changes_between_members_as_percent_of_their_mean_size": 72.1}, "LAK against r²SCAN": {"on_each_member's_sign": {"agree": 5, "disagree": 0}, "on_each_pair's_order": {"agree": 9, "disagree": 1}, "mean_difference": 0.216, "mean_absolute_difference_as_percent_of_the_mean_size": 37.0, "mean_absolute_difference_in_changes_between_members_as_percent_of_their_mean_size": 77.0}, "HSE06 against r²SCAN": {"on_each_member's_sign": {"agree": 4, "disagree": 1}, "on_each_pair's_order": {"agree": 8, "disagree": 2}, "mean_difference": -0.219, "mean_absolute_difference_as_percent_of_the_mean_size": 106.6, "mean_absolute_difference_in_changes_between_members_as_percent_of_their_mean_size": 238.8}}}, {"quantity": "the mean weak-field Hall coefficient at 295 K, for equal relaxation times, in 1e-10 m³/C", "methods_and_checks": ["Plane-wave PAW DFT, on perfect crystals at zero pressure, some of which may really be disordered, or stable only at another pressure or temperature. The main method is r²SCAN. Every method takes the main one's 0 K lattice. The transport is semiclassical, and the scattering isn't calculated: all states are assumed to have equal times. The mean is a third of the Hall tensor's trace, and is negative for electrons. Our Hall coefficients missed their lab check, which was fixed beforehand for equal paths. In 15 nonmagnetic compounds at room temperature, two of them silicides and none an aluminide, the main method's differed from the measured ones by a median 59%, with one sign wrong, and 5 of 14 elements' signs were wrong too. For equal times the compounds' differed by 57%, with no sign wrong. With the phonons' own scattering they differed by 39%, with no sign wrong, in the 14 that gave a value. Most of the measurements are of films or were read off figures, and three doubtful ones were left out. Other studies of three of our worst misses, which we looked for only afterwards, differ from those used by up to tenfold and lie nearer to ours, so these figures may overstate our errors up to twofold."], "members": [{"member": "Ni3P (I-4)", "note": "In HSE06 the program warned of a possible lower state, with a gap or unpaired spins, though true metals can get that warning too. None was searched for. In r²SCAN its bands' parts of the mean Hall coefficient for equal paths nearly cancel, so unequal scattering could change even its sign. In r²SCAN its ρλ differs 2.4-fold between directions, so a polycrystal's Hall coefficient can lie far from this mean.", "r²SCAN": 2.27, "PBEsol": 2.2, "LAK": 2.24, "HSE06": 0.723}, {"member": "Ni12P5 (I4/m)", "note": "In HSE06 the program warned of a possible lower state, with a gap or unpaired spins, though true metals can get that warning too. None was searched for. In r²SCAN its bands' parts of the mean Hall coefficient for equal paths nearly cancel, so unequal scattering could change even its sign. In r²SCAN, PBEsol and LAK the Hall tensor's terms change sharply with energy, which our row of energies may not resolve, so at 295 K it may be 10% off or more.", "r²SCAN": 2.92, "PBEsol": 2.81, "LAK": 3.0, "HSE06": 3.63}, {"member": "Ni2P (P-62m)", "note": "In HSE06 the program warned of a possible lower state, with a gap or unpaired spins, though true metals can get that warning too. None was searched for. For a field along at least one axis, the Hall coefficient's sign depends on the scattering.", "r²SCAN": 0.963, "PBEsol": 1.12, "LAK": 1.07, "HSE06": 1.06}, {"member": "NiP (Pbca)", "note": "The mean Hall coefficient's sign depends on the scattering: r²SCAN's for equal paths is the opposite of that for equal times, and so may be wrong. In r²SCAN its bands' parts of the mean Hall coefficient for equal paths nearly cancel, so unequal scattering could change even its sign.", "r²SCAN": -1.72, "PBEsol": -1.56, "LAK": -1.83, "HSE06": -2.35}, {"member": "NiP2 (Pa-3)", "note": "In r²SCAN its Fermi surface is small, so a slight shift of its bands or slight doping could change these values greatly. It has a gap, or nearly one, in LAK and HSE06, so it may be no metal. A hybrid's coarse mesh can open a false gap. There's no value in LAK and HSE06.", "r²SCAN": 426.0, "PBEsol": 139.0}, {"member": "NiP3 (Im-3)", "note": "In HSE06 the program warned of a possible lower state, with a gap or unpaired spins, though true metals can get that warning too. None was searched for. In r²SCAN its bands' parts of the mean Hall coefficient for equal paths nearly cancel, so unequal scattering could change even its sign.", "r²SCAN": 1.75, "PBEsol": 0.808, "LAK": 3.03, "HSE06": 3.86}], "agreement": {"margin": 0.05, "all methods": {"on_each_member's_sign": {"agree": 6, "disagree": 0}, "on_each_pair's_order": {"agree": 11, "disagree": 4}}, "PBEsol against r²SCAN": {"on_each_member's_sign": {"agree": 6, "disagree": 0}, "on_each_pair's_order": {"agree": 14, "disagree": 1}, "mean_difference": -48.0, "mean_absolute_difference_as_percent_of_the_mean_size": 66.2, "mean_absolute_difference_in_changes_between_members_as_percent_of_their_mean_size": 67.1}, "LAK against r²SCAN": {"on_each_member's_sign": {"agree": 5, "disagree": 0}, "on_each_pair's_order": {"agree": 8, "disagree": 1, "too_close_to_tell": 1}, "mean_difference": 0.265, "mean_absolute_difference_as_percent_of_the_mean_size": 16.7, "mean_absolute_difference_in_changes_between_members_as_percent_of_their_mean_size": 27.6}, "HSE06 against r²SCAN": {"on_each_member's_sign": {"agree": 5, "disagree": 0}, "on_each_pair's_order": {"agree": 7, "disagree": 3}, "mean_difference": 0.148, "mean_absolute_difference_as_percent_of_the_mean_size": 52.9, "mean_absolute_difference_in_changes_between_members_as_percent_of_their_mean_size": 81.7}}}, {"quantity": "the transverse magnetoresistance at 295 K, in 10 T and for a path of 10 nm, in %", "methods_and_checks": ["Plane-wave PAW DFT, on perfect crystals at zero pressure, some of which may really be disordered, or stable only at another pressure or temperature. The main method is r²SCAN. Every method takes the main one's 0 K lattice. The transport is semiclassical, and the scattering isn't calculated: all states are assumed to have equal paths. It's a mean over three axes at right angles, and has no lab check."], "members": [{"member": "Ni3P (I-4)", "note": "In HSE06 the program warned of a possible lower state, with a gap or unpaired spins, though true metals can get that warning too. None was searched for.", "r²SCAN": 2.3, "PBEsol": 2.2, "LAK": 2.3, "HSE06": 2.7}, {"member": "Ni12P5 (I4/m)", "note": "In HSE06 the program warned of a possible lower state, with a gap or unpaired spins, though true metals can get that warning too. None was searched for.", "r²SCAN": 2.8, "PBEsol": 3.0, "LAK": 2.7, "HSE06": 2.6}, {"member": "Ni2P (P-62m)", "note": "In HSE06 the program warned of a possible lower state, with a gap or unpaired spins, though true metals can get that warning too. None was searched for.", "r²SCAN": 1.8, "PBEsol": 1.9, "LAK": 1.7, "HSE06": 1.4}, {"member": "NiP (Pbca)", "r²SCAN": 1.5, "PBEsol": 1.8, "LAK": 1.4, "HSE06": 1.3}, {"member": "NiP2 (Pa-3)", "note": "In r²SCAN its Fermi surface is small, so a slight shift of its bands or slight doping could change these values greatly. It has a gap, or nearly one, in LAK and HSE06, so it may be no metal. A hybrid's coarse mesh can open a false gap. There's no value in LAK and HSE06.", "r²SCAN": 4.5, "PBEsol": 2.6}, {"member": "NiP3 (Im-3)", "note": "In HSE06 the program warned of a possible lower state, with a gap or unpaired spins, though true metals can get that warning too. None was searched for.", "r²SCAN": 3.3, "PBEsol": 3.3, "LAK": 3.3, "HSE06": 3.4}], "agreement": {"margin": 0.01, "all methods": {"on_each_member's_sign": {"agree": 6, "disagree": 0}, "on_each_pair's_order": {"agree": 12, "disagree": 3}}, "PBEsol against r²SCAN": {"on_each_member's_sign": {"agree": 6, "disagree": 0}, "on_each_pair's_order": {"agree": 13, "disagree": 2}, "mean_difference": -0.233, "mean_absolute_difference_as_percent_of_the_mean_size": 16.0, "mean_absolute_difference_in_changes_between_members_as_percent_of_their_mean_size": 60.0}, "LAK against r²SCAN": {"on_each_member's_sign": {"agree": 5, "disagree": 0}, "on_each_pair's_order": {"agree": 10, "disagree": 0}, "mean_difference": -0.06, "mean_absolute_difference_as_percent_of_the_mean_size": 2.6, "mean_absolute_difference_in_changes_between_members_as_percent_of_their_mean_size": 6.5}, "HSE06 against r²SCAN": {"on_each_member's_sign": {"agree": 5, "disagree": 0}, "on_each_pair's_order": {"agree": 9, "disagree": 1}, "mean_difference": -0.06, "mean_absolute_difference_as_percent_of_the_mean_size": 11.1, "mean_absolute_difference_in_changes_between_members_as_percent_of_their_mean_size": 41.3}}}]}